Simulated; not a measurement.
{"formula": "Bi2Cu(SeO3)4", "space_group": "P2_1/c", "property": "orbital make-up of the electronic states", "method": {"name": "r²SCAN+U (U = 3 eV on Cu), with Löwdin's projections of the states", "program": "our DFT code", "known_error": "In our tests on eleven compounds of Cr to Ni, VASP's U, which acts on other orbitals than our DFT code's, gave the d states 1 to 9 points more of the valence edge, in one made the lowest empty state another band's, and moved the d states' centre up by up to 0.4 eV and the anion's p down by up to 0.6 in the five where those were compared, while another choice of orbitals often changes a share by 10 to 60% of itself."}, "notes": ["Our DFT code projects the states on free atoms' orbitals, made orthogonal by Löwdin's method, and our own script averages over energy, so counts and shares are approximate.", "A shell's centre is the mean energy of the middle 80% of its filled states, over all its element's atoms, and its marks are the means around their 10% and 90% points. Its count includes its share of the bonds, so a formally empty shell has one too.", "What a shell has below the lowest energy that is counted, as in the 2s bands of N, O and F, is left out, so its count can be short.", "Energies are from the valence-band top, and states are counted down to −12 eV, or −17 for Bi 6s. A shell may have gaps between its marks, so its centre is a mean and needn't be a level. Weight in a distant band can pull a mark far out, and the centre too.", "The U lowers the filled states of the shell that it acts on and raises the empty ones, so these figures depend on its size.", "The shares of the highest filled and the lowest empty state are means over any states that are degenerate with them. Those within 0.3 eV can differ, since a flatter band nearby can outweigh that state.", "The rest of the states lies in shells that aren't named, such as most elements' outer s, or in no orbital, as between the atoms. Most metals' empty p shells aren't projected on, so their neighbours' counts and shares take in part of that weight.", "These states are calculated without spin–orbit coupling, which would split Bi 6p and Se 4p.", "The remaining notes are on the crystal's structure and ground state.", "In our tests on ten oxides and oxychlorides of divalent Cu, the gap in r²SCAN with a U missed measured ones by 0.4 eV on average, and was from 1.0 too narrow to 0.4 too wide.", "r²SCAN+U can choose the wrong magnetic order, or give one to a crystal that really has none.", "Where Cu is beyond divalent, the gap and the moments can be false: r²SCAN with a U gave both to LaCuO₃, whose films are paramagnetic metals (Wang et al., arXiv:2504.07369, 2025)."], "caution": "The crystal's structure or ground state is in some doubt; see the notes after the results.", "values": {"filled_shells": {"Bi 6s": {"electrons_per_atom": 1.9, "centre_eV": -7.97, "lower_mark_eV": -11.3, "upper_mark_eV": -1.0}, "Bi 6p": {"electrons_per_atom": 1.2, "centre_eV": -3.96, "lower_mark_eV": -7.3, "upper_mark_eV": -1.4}, "Cu 3d": {"electrons_per_atom": 9.2, "centre_eV": -3.4, "lower_mark_eV": -5.5, "upper_mark_eV": -1.6}, "Se 4p": {"electrons_per_atom": 2.1, "centre_eV": -4.78, "lower_mark_eV": -6.7, "upper_mark_eV": -1.3}, "O 2p": {"electrons_per_atom": 4.9, "centre_eV": -2.77, "lower_mark_eV": -6.7, "upper_mark_eV": -0.6}}, "shares_within_0.3_eV_of_the_valence_band_top_percent": {"O 2p": 77, "Se 4p": 6, "Cu 3d": 5, "Bi 6s": 3, "Bi 6p": 1, "the rest": 8}, "shares_within_0.3_eV_of_the_conduction_band_bottom_percent": {"Cu 3d": 63, "O 2p": 26, "Se 4p": 3, "Bi 6p": 2, "the rest": 6}, "shares_of_the_highest_filled_state_percent": {"O 2p": 75, "Cu 3d": 14, "Bi 6s": 4, "Se 4p": 2, "Bi 6p": 1, "the rest": 3}, "shares_of_the_lowest_empty_state_percent": {"Cu 3d": 63, "O 2p": 25, "Se 4p": 3, "Bi 6p": 2, "the rest": 7}, "other_spins_edge_below_the_valence_band_top_eV": 0.13, "other_spins_edge_above_the_conduction_band_bottom_eV": 1.73, "top_and_bottom_have_opposite_spins": true}, "structure": {"cell": {"a": 10.614, "b": 7.293, "c": 8.171, "beta": 110.84}, "sites": [["Bi", "4e", 0.4016, 0.1193, 0.2517], ["Cu", "2a", 0, 0, 0], ["Se", "4e", 0.1317, 0.1662, 0.3863], ["Se", "4e", 0.3091, 0.6716, 0.3575], ["O", "4e", 0.0475, 0.1325, 0.8271], ["O", "4e", 0.1477, 0.1121, 0.1876], ["O", "4e", 0.2963, 0.2251, 0.4788], ["O", "4e", 0.3144, 0.6152, 0.562], ["O", "4e", 0.4079, 0.5157, 0.3062], ["O", "4e", 0.4193, 0.6442, 0.9171]], "relaxed_in": "r²SCAN+U (U = 3 eV on Cu)", "starting_structure": "a calculated one from the Materials Project"}, "ground_state": {"method": "r²SCAN+U", "program": "our DFT code", "energy_above_hull_meV_per_atom": 0, "magnetic_order": "ferromagnetic", "kind_of_order_is_decided_in_this_method": false}, "notes_on_the_results": {"notes": ["The remaining notes are on the crystal's structure and ground state.", "The magnetic order is undecided, since the lowest states are too close to rank with confidence.", "The electrons with a U may settle in several states, and this is the lowest that a search found in this cell."]}, "run_times": {"this_property": ["Our DFT code, r²SCAN+U single point with density of states (38 atoms, 48 k-points, 384-point k-mesh for the density of states, spin-polarised): 5.7 min on 16 vCPUs (AMD EPYC)."]}}